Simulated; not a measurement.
{"material": "amorphous P₀.₆Ta₀.₄O₂.₅ on GaN", "family": "amorphous insulators on GaN and silicon carbide", "design": {"channel": "GaN", "host": "P", "guest": "Ta", "share": 0.4, "nitrogen": 0}, "what": "one cell of amorphous P₀.₆Ta₀.₄O₂.₅", "formula": "Ta12O75P18", "method": "Quenched from the melt with the learned potential PET-MAD, which also gave the vibrations, and relaxed with its cell in r²SCAN (our DFT code). The gap with vibrations is from one snapshot, so its difference from the gap at rest is noisy. A gap is at Γ. It passes over one filled level for every 20 anions, and up to as many empty ones that are spread over fewer than ten atoms. The optical permittivity is from r²SCAN in VASP.", "check_against_measurements": {"summary": "Barriers for holes were compared with 18 photoemission values from three groups, mostly of simple oxides on GaN. A change of insulator within one group's values was 0.63 eV off, against 1.03 eV for predicting no change, but among the metal oxides alone it was hardly better than predicting no change. Barriers for electrons failed the same check (1.6 eV off, no better than no change), and oxynitrides, the interface's own dipole and the other properties are unchecked.", "properties": {"barrier for holes": {"bar": "missed, with an error in a change of 0.63 eV, where 0.5 was allowed and predicting no change gives 1.03", "least_change_taken_as_resolved": "0.65 eV"}}, "failed": {"barrier for electrons": "an error in a change of 1.63 eV, against a bar of 0.50 and 1.60 for predicting no change"}}, "caveats": ["The hybrid's gaps of these glasses can miss those of real films by about 2 eV either way. Silica's is 9.9 eV against a measured 8.9 (Afanas'ev and Stesmans, 2000), and MgO's barriers on GaN are 2.3 eV for holes and 0.1 for electrons, against a measured 1.2 and 2.8 (Supardan and colleagues, 2019)."], "caution": "Some of these results are doubtful; see the notes after them.", "quench_ps": 14.4, "partly_crystallised": false, "density_g_cm3": 4.244, "optical_permittivity_zz": 2.935, "gap_ev": {"r2scan": 3.599, "hse06": 4.734, "dielectric_dependent_pbe0": 6.364, "dielectric_dependent_pbe0_with_vibrations": 6.074}, "cations": {"P": {"anions_around": 4.0, "median_bond_angstrom": 1.541}, "Ta": {"anions_around": 6.083, "median_bond_angstrom": 2.002}}, "largest_force_left_ev_angstrom": 0.044, "structure_from_learned_potential": {"lattice_angstrom": [[11.586, 0.0, 0.0], [0.0, 11.586, 0.0], [0.0, 0.0, 11.586]], "sites_fractional": [["O", 0.6192, 0.9627, 0.2731], ["P", 0.2685, 0.3425, 0.2874], ["Ta", 0.0017, 0.5508, 0.8661], ["O", 0.4721, 0.4127, 0.0811], ["P", 0.4585, 0.5229, 0.564], ["P", 0.7566, 0.3685, 0.4625], ["O", 0.9815, 0.3558, 0.1579], ["O", 0.4186, 0.5639, 0.8208], ["O", 0.6482, 0.2362, 0.752], ["O", 0.234, 0.0605, 0.6838], ["O", 0.2564, 0.996, 0.2874], ["O", 0.9927, 0.1396, 0.3543], ["O", 0.2638, 0.6741, 0.046], ["Ta", 0.3971, 0.0687, 0.9978], ["O", 0.9644, 0.4966, 0.7022], ["O", 0.9848, 0.3951, 0.943], ["P", 0.9097, 0.9824, 0.6439], ["Ta", 0.9817, 0.4219, 0.3119], ["P", 0.5232, 0.5379, 0.128], ["P", 0.1807, 0.0464, 0.8059], ["O", 0.0029, 0.0656, 0.6047], ["O", 0.1639, 0.5122, 0.805], ["O", 0.0067, 0.461, 0.4875], ["O", 0.4912, 0.1437, 0.6673], ["O", 0.4386, 0.0382, 0.1605], ["P", 0.5129, 0.6418, 0.7726], ["Ta", 0.3005, 0.4409, 0.7719], ["O", 0.9818, 0.9972, 0.0043], ["O", 0.8574, 0.3249, 0.386], ["O", 0.6906, 0.4603, 0.404], ["O", 0.1022, 0.715, 0.1968], ["O", 0.7914, 0.3528, 0.0457], ["O", 0.2233, 0.3093, 0.6897], ["O", 0.5044, 0.1527, 0.8905], ["O", 0.6915, 0.2591, 0.508], ["Ta", 0.9821, 0.8521, 0.8968], ["O", 0.3271, 0.4137, 0.3706], ["Ta", 0.4277, 0.7179, 0.3483], ["Ta", 0.8768, 0.7816, 0.4209], ["O", 0.8799, 0.528, 0.2728], ["O", 0.1807, 0.1531, 0.4805], ["O", 0.4639, 0.9374, 0.9258], ["O", 0.2687, 0.3887, 0.1568], ["Ta", 0.726, 0.6158, 0.2893], ["Ta", 0.1286, 0.1901, 0.637], ["O", 0.2493, 0.6893, 0.356], ["O", 0.4298, 0.5968, 0.193], ["O", 0.3682, 0.229, 0.0537], ["O", 0.5091, 0.6318, 0.6387], ["Ta", 0.7241, 0.6698, 0.9666], ["O", 0.7539, 0.6476, 0.1181], ["O", 0.9497, 0.202, 0.0165], ["O", 0.088, 0.8058, 0.0164], ["O", 0.3363, 0.5037, 0.6218], ["O", 0.8465, 0.7936, 0.9519], ["P", 0.9843, 0.0946, 0.087], ["O", 0.7847, 0.075, 0.3686], ["P", 0.9158, 0.337, 0.0405], ["Ta", 0.1651, 0.1313, 0.3218], ["O", 0.532, 0.4211, 0.5758], ["O", 0.7989, 0.6493, 0.4541], ["O", 0.1365, 0.3109, 0.3115], ["P", 0.1414, 0.6939, 0.064], ["O", 0.3822, 0.833, 0.2193], ["O", 0.1094, 0.5325, 0.3032], ["O", 0.8427, 0.5747, 0.9003], ["O", 0.6235, 0.5002, 0.2044], ["O", 0.0948, 0.1135, 0.1566], ["O", 0.7344, 0.8805, 0.4474], ["O", 0.95, 0.9331, 0.3351], ["P", 0.1288, 0.6637, 0.3191], ["O", 0.2715, 0.0884, 0.8931], ["P", 0.5565, 0.8749, 0.8494], ["O", 0.5951, 0.7016, 0.3182], ["O", 0.1367, 0.928, 0.83], ["O", 0.0376, 0.7157, 0.3995], ["O", 0.9948, 0.2963, 0.6229], ["O", 0.5671, 0.5954, 0.0182], ["O", 0.4416, 0.3261, 0.7818], ["O", 0.4788, 0.7724, 0.7944], ["O", 0.7931, 0.0541, 0.6302], ["O", 0.0617, 0.5944, 0.0185], ["O", 0.015, 0.7102, 0.821], ["P", 0.6741, 0.9777, 0.3843], ["P", 0.5161, 0.2202, 0.7774], ["P", 0.9517, 0.4197, 0.5989], ["O", 0.6047, 0.0443, 0.4804], ["O", 0.6333, 0.8154, 0.9378], ["O", 0.8163, 0.412, 0.5793], ["O", 0.6089, 0.95, 0.7606], ["O", 0.4426, 0.5817, 0.4488], ["O", 0.8229, 0.7589, 0.2736], ["O", 0.6346, 0.6227, 0.8134], ["P", 0.9037, 0.0513, 0.314], ["P", 0.3398, 0.9503, 0.1895], ["O", 0.2984, 0.4021, 0.9457], ["O", 0.088, 0.1435, 0.8004], ["P", 0.3535, 0.359, 0.0539], ["O", 0.9139, 0.8731, 0.5721], ["Ta", 0.6525, 0.1352, 0.6099], ["O", 0.884, 0.076, 0.18], ["O", 0.9134, 0.9493, 0.7711], ["O", 0.4366, 0.8245, 0.4517], ["O", 0.3059, 0.2126, 0.2776], ["O", 0.2759, 0.9623, 0.0726]]}, "structure_after_r2scan": {"lattice_angstrom": [[11.544, -0.142, 0.226], [-0.142, 11.583, 0.006], [0.226, 0.006, 11.502]], "sites_fractional": [["O", 0.6157, 0.9558, 0.2782], ["P", 0.2645, 0.3485, 0.2932], ["Ta", 0.9967, 0.5502, 0.8639], ["O", 0.4646, 0.4261, 0.0661], ["P", 0.4625, 0.5269, 0.5632], ["P", 0.7527, 0.3515, 0.4637], ["O", 0.9874, 0.3535, 0.1548], ["O", 0.4147, 0.5765, 0.8235], ["O", 0.6498, 0.2415, 0.7467], ["O", 0.2416, 0.0674, 0.6783], ["O", 0.2598, 0.9997, 0.2904], ["O", 0.9951, 0.1272, 0.3613], ["O", 0.2624, 0.659, 0.0397], ["Ta", 0.4003, 0.0776, 0.9969], ["O", 0.9572, 0.4926, 0.7024], ["O", 0.9773, 0.3947, 0.9393], ["P", 0.9112, 0.9775, 0.6454], ["Ta", 0.9795, 0.4196, 0.3106], ["P", 0.5147, 0.5453, 0.128], ["P", 0.1888, 0.0462, 0.8013], ["O", 0.0091, 0.0614, 0.6096], ["O", 0.1599, 0.5184, 0.8042], ["O", 0.0017, 0.4612, 0.4856], ["O", 0.4841, 0.1492, 0.6759], ["O", 0.4433, 0.0452, 0.1579], ["P", 0.515, 0.6493, 0.7716], ["Ta", 0.2969, 0.4462, 0.7745], ["O", 0.9968, 0.9957, 0.006], ["O", 0.8602, 0.3143, 0.3869], ["O", 0.6903, 0.4404, 0.3992], ["O", 0.1061, 0.7168, 0.1951], ["O", 0.7919, 0.3349, 0.0576], ["O", 0.2212, 0.3149, 0.6962], ["O", 0.5072, 0.169, 0.8951], ["O", 0.6891, 0.242, 0.5118], ["Ta", 0.9911, 0.8516, 0.8974], ["O", 0.3152, 0.4222, 0.3791], ["Ta", 0.4268, 0.7211, 0.349], ["Ta", 0.8699, 0.7727, 0.4212], ["O", 0.8754, 0.52, 0.2708], ["O", 0.1834, 0.1575, 0.4833], ["O", 0.4746, 0.948, 0.9217], ["O", 0.2667, 0.396, 0.1618], ["Ta", 0.7209, 0.6056, 0.2876], ["Ta", 0.1277, 0.1928, 0.6407], ["O", 0.2467, 0.6931, 0.3577], ["O", 0.4187, 0.5961, 0.1992], ["O", 0.361, 0.2349, 0.0552], ["O", 0.5169, 0.6351, 0.6371], ["Ta", 0.7255, 0.6776, 0.9666], ["O", 0.7538, 0.6411, 0.1157], ["O", 0.9602, 0.1992, 0.0146], ["O", 0.0997, 0.8021, 0.0099], ["O", 0.3393, 0.5085, 0.6246], ["O", 0.8534, 0.7957, 0.9634], ["P", 0.9946, 0.0947, 0.0875], ["O", 0.7838, 0.0657, 0.3705], ["P", 0.9173, 0.33, 0.0429], ["Ta", 0.1672, 0.1328, 0.3252], ["O", 0.534, 0.4256, 0.5716], ["O", 0.7856, 0.6409, 0.4551], ["O", 0.132, 0.3096, 0.3148], ["P", 0.1417, 0.6884, 0.0603], ["O", 0.387, 0.838, 0.2204], ["O", 0.1093, 0.5331, 0.2997], ["O", 0.8352, 0.5773, 0.8988], ["O", 0.6109, 0.4981, 0.2008], ["O", 0.1029, 0.1172, 0.1565], ["O", 0.7282, 0.8702, 0.448], ["O", 0.945, 0.923, 0.3293], ["P", 0.1278, 0.6639, 0.318], ["O", 0.2783, 0.0838, 0.8906], ["P", 0.5631, 0.8876, 0.8394], ["O", 0.5944, 0.6987, 0.3131], ["O", 0.1435, 0.9255, 0.8203], ["O", 0.0325, 0.7116, 0.3995], ["O", 0.9942, 0.2949, 0.6221], ["O", 0.5606, 0.6182, 0.0251], ["O", 0.4444, 0.3386, 0.784], ["O", 0.4882, 0.7842, 0.7849], ["O", 0.798, 0.05, 0.6324], ["O", 0.0525, 0.5944, 0.0184], ["O", 0.0142, 0.7099, 0.8183], ["P", 0.6713, 0.9696, 0.3882], ["P", 0.5172, 0.2331, 0.7769], ["P", 0.9454, 0.4153, 0.5981], ["O", 0.6014, 0.0326, 0.4886], ["O", 0.6513, 0.8334, 0.914], ["O", 0.8108, 0.4015, 0.5801], ["O", 0.6086, 0.9694, 0.7441], ["O", 0.4438, 0.5852, 0.4488], ["O", 0.8246, 0.7472, 0.2723], ["O", 0.6337, 0.6292, 0.8151], ["P", 0.9045, 0.0427, 0.3149], ["P", 0.3442, 0.954, 0.1904], ["O", 0.2853, 0.4014, 0.9469], ["O", 0.094, 0.1396, 0.8055], ["P", 0.3458, 0.3646, 0.0529], ["O", 0.9117, 0.8709, 0.5692], ["Ta", 0.6467, 0.1135, 0.6241], ["O", 0.8906, 0.0749, 0.1816], ["O", 0.9135, 0.9405, 0.7729], ["O", 0.4371, 0.8259, 0.4546], ["O", 0.3083, 0.222, 0.2813], ["O", 0.2811, 0.962, 0.0751]]}, "notes_on_the_results": {"known_limit": "Against 12 measured cases on GaN and SiC, ten of this method's conduction edges were within about 0.8 eV, as often high as low. MgO's was about 3 eV too low, and that of an oxide of Al and Ti 1.5 eV too high. So a change in the barrier for electrons between insulators was no better than predicting none. "}, "run_times": ["r²SCAN and HSE06 on the channel's crystal in our DFT code (4 atoms): 11 s on 16 vCPUs (Intel Xeon).", "melt, quench and vibrations of the glass with PET-MAD, 6 runs (105 atoms): 1,530 to 1,684 s each on 4 vCPUs (AMD EPYC).", "r²SCAN relaxation of the glass in our DFT code, 6 runs (105 atoms): 184 to 747 s each on 16 vCPUs (AMD EPYC).", "levels of the glass in our DFT code, once with HSE06 and twice with dielectric-dependent PBE0, 6 runs (105 atoms): 225 to 333 s each on 16 vCPUs (AMD EPYC).", "melt and quench of the insulator on the channel with PET-MAD, 10 runs (282 atoms): 1,010 to 1,637 s each on 16 vCPUs (AMD EPYC, Intel Xeon).", "r²SCAN relaxation of the stack in our DFT code, 10 runs (372 atoms): 543 to 917 s each on 16 vCPUs (AMD EPYC)."]}